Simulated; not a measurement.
{"formula": "VPdAl2", "space_group": "P4/mmm", "property": "optical response and colour of a metal", "method": {"name": "r²SCAN", "program": "dft", "known_error": "In our tests on 21 metals, its reflectance near 633 nm missed the measured one by 4 percentage points in the median, but by 19 to 28 in copper, TiN and AuAl₂, and in an earlier test by 38 in VN."}, "notes": ["The spectrum is that of independent particles, without local fields or spin–orbit coupling. The free electrons' damping isn't calculated, but taken as 0.1 eV. The transitions between bands are smeared by 0.1 eV, and their lifetimes, which would smooth peaks and dips, are left out.", "A reflectance is a flat surface's at normal incidence, and the colour is that of its mirror reflection in daylight. They and ε are means over polarisations. The film is free-standing and has that mean ε, and the sunlight is AM1.5G. The sphere is far smaller than the wavelength, and a value for a range is a mean over photon energy. The dip is the lowest clear local minimum from 390 to 750 nm, and its place is only rough.", "These are the figures of the magnetic order that is given, and can change much with that order. The plasma energy and colour can be far off if the moments are false.", "The lowest plasmon is taken as the first energy at which ε₁ rises through zero with an ε₂ under 2, or under 5 if that zero is sharp. The strongest peak of energy loss can lie far higher. Over 8 eV ε₁ often grazes zero, so the plasmon can be many eV wide, and another zero could have counted. Its energy hasn't been tested against measurement.", "The remaining notes are on the crystal's structure and ground state.", "r²SCAN can give a metal moments that are too large, or that the real one lacks, and can choose the wrong order."], "values": {"unscreened_plasma_energy_of_free_electrons_eV": 2.92, "least_unscreened_plasma_energy_over_polarisations_eV": 2.59, "polarisation_of_plasmon_and_onset": "along c", "lowest_plasmon_eV": 17.56, "interband_onset_eV": null, "reflectance_percent": {"450 nm": 54, "550 nm": 56, "633 nm": 56, "650 nm": 56}, "permittivity_at_633_nm": {"ε1": 4.3, "ε2": 27}, "dip_in_reflectance": {"wavelength_nm": 400, "reflectance_percent": 47}, "interband_ε2": {"0.5 eV": 27, "0.75 eV": 28, "1 eV": 27, "1.25 eV": 34, "1.5 eV": 32, "2 eV": 26, "3 eV": 13, "5 eV": 7.6}, "colour_CIELAB": {"L*": 80, "a*": -2, "b*": 2, "C*": 3}, "sunlight_absorbed_by_an_opaque_piece_percent": 44, "daylight_through_a_10_nm_film_percent": 17, "width_of_hyperbolic_range_eV": 0.0, "absorption_of_a_small_sphere_in_water_um2_per_um3": {"400 to 700 nm": 13, "700 to 1350 nm": 3.6}, "mean_interband_ε2_from_800_to_2500_nm": 30}, "structure": {"cell": {"a": 2.797, "c": 7.397}, "sites": [["V", "1a", 0, 0, 0], ["Pd", "1b", 0, 0, 0.5], ["Al", "2h", 0.5, 0.5, 0.2621]], "relaxed_in": "r²SCAN", "starting_structure": "a calculated one from the Alexandria database"}, "ground_state": {"method": "r²SCAN", "program": "dft", "energy_above_hull_meV_per_atom": 61, "magnetic_order": "antiferromagnetic"}, "notes_on_the_results": {"notes": ["The free electrons' plasma energy is 2.92 eV (2.6 across c and 3.5 along c). The plasmon is given for light polarised along c, where the crystal conducts best. That polarisation's ε₁ first rises through zero at 0.43 eV, but with an ε₂ of 34 that is too damped to count as a plasmon. The lowest zero that is sharp, or has little loss, is the plasmon at 17.56 eV.", "Up to 8 eV, the mean ε₂ of the transitions between bands has local peaks of 32 at 0.6 eV, 34 at 1.3 eV and 10 at 5.6 eV. For light polarised along c, the ε₂ of the transitions between bands is already over 1 at 0.3 eV, the lowest energy that is looked at, so no onset is given. A clear window, in which it stays under 1 just above the plasmon, is looked for only where the plasmon lies under 5 eV.", "Between 0.5 and 5 eV, a small sphere of it in water absorbs with its most prominent peak at 4.52 eV, where its cross-section for each volume is 65 μm² per μm³ and ε is −0.95 + 6.4i for the polarisation that absorbs most. The sphere's plasmon needs ε₁ near −3.5 and a small ε₂.", "From 4.61 eV to 5.64 eV, ε₁ is negative for one polarisation and positive for another, and that is the widest of several such stretches. But to count as hyperbolic it has to be larger in size than ε₂ in both, and no such range is 0.05 eV wide. Within that stretch it comes nearest at 4.82 eV, where ε is 2.0 + 6.8i across c and −2.1 + 6.8i along c."]}, "run_times": {"this_property": ["r²SCAN single point with independent-particle optics (8 atoms, 810 k-points, 405-point k-mesh for the optics, 94 bands, k·p interpolation between the k-points, spin-polarised): 1.9 min on 4 vCPUs (AMD EPYC)."]}}